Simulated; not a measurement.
{"formula": "NaZnPO4", "space_group": "P2_1/c", "property": "point defect", "of": {"defect": "O vacancy", "site": ["O", "4e", 0.3055, 0.6441, 0.087]}, "method": {"name": "r²SCAN supercell at one k-point, searched from several starting structures in PBEsol, corrected for its size, and set against HSE06's band edges", "program": "VASP 6.6.1, with our DFT code for the band edges and the permittivity, and pydefect 0.10.1 for the correction", "known_error": "Seven anion vacancies' levels were 0.6 eV from measured ones on average; formation energies were 0.5 eV off for Schottky and Frenkel pairs, nearly all in halides, and a like calculation of neutral oxygen vacancies was 0.8 eV off."}, "notes": ["The remaining notes are on the crystal's structure and ground state.", "The gap in r²SCAN is typically 20 to 30% too narrow, by our tests."], "caution": "Some of these results are doubtful; see the notes after them.", "structure": {"cell": {"a": 5.201, "b": 9.957, "c": 8.991, "beta": 124.95}, "sites": [["Na", "4e", 0.2007, 0.1164, 0.4841], ["Zn", "4e", 0.3019, 0.6699, 0.5068], ["P", "4e", 0.4202, 0.0983, 0.2195], ["O", "4e", 0.1126, 0.1265, 0.202], ["O", "4e", 0.3055, 0.6441, 0.087], ["O", "4e", 0.4164, 0.1745, 0.0701], ["O", "4e", 0.4724, 0.553, 0.714]], "relaxed_in": "r²SCAN", "starting_structure": "a calculated one from the Materials Project"}, "values": {"host_band_gap_eV": 5.87, "stable_charges": [2, 0], "further_charges_may_be_stable": true, "transition_levels": [{"charges": "+2/0", "above_valence_band_eV": 2.4, "below_conduction_band_eV": 3.47}], "formation_energy_with_fermi_level_at_valence_band_top_eV": {"+2": -3.5, "+1": -0.56, "0": 1.3}, "formation_energy_with_fermi_level_in_mid_gap_eV": 1.3, "growth_for_these_energies": {"favours_the_defect": "most", "chemical_potentials_from_elements_at_0_K_eV": {"O": -3.42}, "in_equilibrium_with": ["solid Na₄Zn(PO₄)₂ from OQMD", "solid Zn₃P₂ from the Materials Project"]}, "opposite_growth": {"chemical_potentials_from_elements_at_0_K_eV": {"O": -1.1}, "in_equilibrium_with": ["O₂ gas at 1000 K and 1 bar"], "adds_to_formation_energy_eV": 2.32}}, "ground_state": {"method": "r²SCAN", "program": "our DFT code", "energy_above_hull_meV_per_atom": 0, "magnetic_order": "none"}, "notes_on_the_results": {"notes": ["Charges from +2 to 0 were calculated, in a supercell of 112 atoms whose images lie 12.4 Å apart. There, at one mean-value k-point, away from Γ, VASP relaxed eight defect structures with PBEsol, and then, with r²SCAN, the best at each charge that the defect held. A relaxation stops, often at its first step in the second functional, once it is predicted to gain under 4 meV more in the first or 8 meV in the second, and that gain is counted. One that runs out of steps may have up to 50 meV left. The size correction (after Kumagai and Oba) uses a static permittivity of 4.7 to 5.8 by axis. Of three sites it is on the one that is lowest at a charge of +2, by 1.32 and 1.44 eV in PBEsol. Its other charges were started only there, and on another site its levels may differ. Of the four sites that O has, only three were calculated.", "Aligned by the mean electrostatic potential, HSE06's valence-band top lies 0.89 eV below r²SCAN's, and its conduction-band bottom 0.39 eV above r²SCAN's, whose gap is 4.58 eV with the supercell's settings. Unless it is said below, a deep level stays put while those edges move, so its depth changes by that edge's shift.", "The level (+2/0) takes more than one electron at once (negative U), and there the charge +1 lies 0.54 eV higher.", "At a charge of +2, one O atom nearby moves 1.2 Å towards the site, and then has 2 P at 1.66 Å, while one other O atom moves 1.0 Å towards the site. At a charge of 0, its nearest P (at first 1.56 Å away) moves about 0.2 Å inwards.", "No run was made at a negative charge, since the search stops where PBEsol shows no level of the defect's own for more electrons, so such a state isn't ruled out.", "O₂ is taken as no richer than at 1000 K and 1 bar, and all else is at 0 K. With the Fermi level less than 1.75 eV above the valence-band top its energy is below zero, so it would form until it had pushed the Fermi level back.", "Only the nearest neighbours are listed, so longer bonds may be left out. HSE06 often makes so wide a gap too narrow, by a few tenths of an eV or, in the widest, by over 2 eV, so levels may lie further from one edge or both than is given, and one just inside the true gap may be missed. The edges' error also passes into the formation energies of charged states, and of those with a shallow or localised carrier.", "Another form of this crystal is 1 meV per atom lower, so this one may be unstable to a distortion that this supercell can't hold."]}, "run_times": {"this_property": ["Our DFT code, r²SCAN single point (28 atoms, 24 k-points): 13 s on 4 vCPUs (AMD EPYC).", "Our DFT code, HSE06 single point with band energies (28 atoms, 12 k-points, bands at 2 k-points): 97 s on 16 vCPUs (AMD EPYC).", "Our DFT code, r²SCAN single point with band energies (28 atoms, 72 k-points, bands at 4 k-points): 10 s on 16 vCPUs (AMD EPYC).", "Our DFT code, r²SCAN DFPT Γ-point phonons, permittivity and Born charges with their ground state (28 atoms, 24 k-points, further k-points of its own for the field's response): 45 s on 16 vCPUs (AMD EPYC).", "pydefect, finite-size charge corrections, 8 runs: 2 to 3 s each on 4 vCPUs (AMD EPYC), summing to 18 s.", "Its runs, timed or not, include those on the perfect crystal, and any on an element, but not those behind its hull of competing phases."]}}